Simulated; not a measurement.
{"formula": "Nb6IrSn", "space_group": "Pm-3", "property": "optical response and colour of a metal", "method": {"name": "r²SCAN", "program": "dft", "known_error": "In our tests on 21 metals, its reflectance near 633 nm missed the measured one by 4 percentage points in the median, but by 19 to 28 in copper, TiN and AuAl₂, and in an earlier test by 38 in VN."}, "notes": ["The spectrum is that of independent particles, without local fields or spin–orbit coupling. The free electrons' damping isn't calculated, but taken as 0.1 eV. The transitions between bands are smeared by 0.1 eV, and their lifetimes, which would smooth peaks and dips, are left out.", "A reflectance is a flat surface's at normal incidence, and the colour is that of its mirror reflection in daylight. They and ε are means over polarisations. The film is free-standing and has that mean ε, and the sunlight is AM1.5G. The sphere is far smaller than the wavelength, and a value for a range is a mean over photon energy.", "The lowest plasmon is taken as the first energy at which ε₁ rises through zero with an ε₂ under 2, or under 5 if that zero is sharp. The strongest peak of energy loss can lie far higher. Over 8 eV ε₁ often grazes zero, so the plasmon can be many eV wide, and another zero could have counted. Its energy hasn't been tested against measurement."], "structure": {"cell": {"a": 5.222}, "sites": [["Nb", "6f", 0.2422, 0, 0.5], ["Ir", "1a", 0, 0, 0], ["Sn", "1b", 0.5, 0.5, 0.5]], "relaxed_in": "r²SCAN", "starting_structure": "a calculated one, made by putting other elements into a structure from the Materials Project or the Crystallography Open Database and relaxing it with the learned potential PET-OMat"}, "values": {"unscreened_plasma_energy_of_free_electrons_eV": 3.28, "lowest_plasmon_eV": 20.43, "interband_onset_eV": null, "reflectance_percent": {"450 nm": 63, "550 nm": 65, "633 nm": 65, "650 nm": 66}, "permittivity_at_633_nm": {"ε1": -6.7, "ε2": 31}, "interband_ε2": {"0.5 eV": 119, "0.75 eV": 53, "1 eV": 47, "1.25 eV": 63, "1.5 eV": 53, "2 eV": 32, "3 eV": 17, "5 eV": 10}, "plasmonic_quality_−ε1/ε2_at_633_nm": 0.21, "colour_CIELAB": {"L*": 84, "a*": -1, "b*": 2, "C*": 2}, "sunlight_absorbed_by_an_opaque_piece_percent": 34, "daylight_through_a_10_nm_film_percent": 13, "absorption_of_a_small_sphere_in_water_um2_per_um3": {"400 to 700 nm": 11, "700 to 1350 nm": 2.6}, "mean_interband_ε2_from_800_to_2500_nm": 61}, "ground_state": {"method": "r²SCAN", "program": "dft", "energy_above_hull_meV_per_atom": 46, "magnetic_order": "none"}, "notes_on_the_results": {"notes": ["The mean ε₁ first rises through zero at 0.84 eV, but with an ε₂ of 47 that is too damped to count as a plasmon. The lowest zero that is sharp, or has little loss, is the plasmon at 20.43 eV.", "Up to 8 eV, the mean ε₂ of the transitions between bands has local peaks of 64 at 1.3 eV and 12 at 5.9 eV. It is already over 1 at 0.3 eV, the lowest energy that is looked at, so no onset is given. A clear window, in which it stays under 1 just above the plasmon, is looked for only where the plasmon lies under 5 eV.", "The absorption of a small sphere of it in water has no strong, clear peak between 0.5 and 5 eV, but rises to 52 μm² per μm³ by 5 eV. The sphere's plasmon needs ε₁ near −3.5 and a small ε₂."]}, "run_times": {"this_property": ["r²SCAN single point with independent-particle optics (8 atoms, 432 k-points, 133 bands, k·p interpolation between the k-points): 53 s on 4 vCPUs (AMD EPYC)."]}}